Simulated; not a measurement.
{"formula": "C26H16N8O2", "space_group": "P-1", "property": "electric field gradients and quadrupole couplings", "method": {"name": "r²SCAN+rVV10", "program": "dft", "known_error": "In our tests on 74 crystals, 83 quadrupole couplings of various elements lay typically 10% from the measured ones, and within 25% four times in five, though small ones can be far off."}, "notes": ["The gradients are for atoms at rest. Vzz is the tensor's principal value of largest size. A coupling is the size of eQVzz/h, for the isotope's tabulated quadrupole moment Q (Stone, IAEA, INDC(NDS)-0833, 2021). A site's number counts its element's sites in the structure's order.", "Our tests had no ²H, and no ¹⁴N in a molecule. Where water or a CH₃, NH₃ or NH₄ group turns, a measured coupling is an average, and can be far smaller."], "caution": "The crystal's structure or ground state is in some doubt; see the notes after the results.", "structure": {"cell": {"a": 7.542, "b": 8.562, "c": 9.505, "alpha": 74.49, "beta": 80.13, "gamma": 61.67}, "sites": [["C", "2i", 0.0292, 0.2635, 0.1115], ["C", "2i", 0.0601, 0.939, 0.2186], ["C", "2i", 0.0804, 0.0947, 0.2127], ["C", "2i", 0.1307, 0.7975, 0.3382], ["C", "2i", 0.1717, 0.1058, 0.3254], ["C", "2i", 0.2238, 0.8092, 0.4492], ["C", "2i", 0.2474, 0.9608, 0.4451], ["C", "2i", 0.3054, 0.3461, 0.6555], ["C", "2i", 0.395, 0.3198, 0.7843], ["C", "2i", 0.4113, 0.0167, 0.8749], ["C", "2i", 0.4368, 0.4615, 0.7928], ["C", "2i", 0.4472, 0.1606, 0.8916], ["C", "2i", 0.4613, 0.8621, 0.9794], ["H", "2i", -0.0054, 0.9281, 0.131], ["H", "2i", 0.0713, 0.5642, 0.0696], ["H", "2i", 0.1174, 0.6746, 0.3476], ["H", "2i", 0.2027, 0.3306, 0.352], ["H", "2i", 0.2794, 0.6952, 0.5411], ["H", "2i", 0.3195, 0.9669, 0.5314], ["H", "2i", 0.3433, 0.0326, 0.7771], ["H", "2i", 0.4344, 0.7538, 0.965], ["O", "2i", 0.0573, 0.6883, 0.0132], ["N", "2i", 0.0808, 0.3685, 0.1588], ["N", "2i", 0.1703, 0.2706, 0.2883], ["N", "2i", 0.2353, 0.3675, 0.5485], ["N", "2i", 0.4711, 0.5793, 0.7943]], "relaxed_in": "r²SCAN+rVV10", "starting_structure": "a measured one from the Crystallography Open Database"}, "values": {"sites": {"C1": {"Vzz_1e21_V_per_m2": -1.96, "asymmetry": 0.08}, "C2": {"Vzz_1e21_V_per_m2": 3.06, "asymmetry": 0.22}, "C3": {"Vzz_1e21_V_per_m2": 1.3, "asymmetry": 0.66}, "C4": {"Vzz_1e21_V_per_m2": 2.5, "asymmetry": 0.16}, "C5": {"Vzz_1e21_V_per_m2": -2.65, "asymmetry": 0.39}, "C6": {"Vzz_1e21_V_per_m2": 3.03, "asymmetry": 0.05}, "C7": {"Vzz_1e21_V_per_m2": 2.01, "asymmetry": 0.42}, "C8": {"Vzz_1e21_V_per_m2": -3.32, "asymmetry": 0.07}, "C9": {"Vzz_1e21_V_per_m2": 1.3, "asymmetry": 0.33}, "C10": {"Vzz_1e21_V_per_m2": 2.92, "asymmetry": 0.48}, "C11": {"Vzz_1e21_V_per_m2": -3.16, "asymmetry": 0.05}, "C12": {"Vzz_1e21_V_per_m2": 3.56, "asymmetry": 0.23}, "C13": {"Vzz_1e21_V_per_m2": 3.34, "asymmetry": 0.46}, "H1": {"Vzz_1e21_V_per_m2": 2.86, "asymmetry": 0.05, "isotope": "2H", "quadrupole_coupling_size_MHz": 0.198, "highest_NQR_line_MHz": 0.151}, "H2": {"Vzz_1e21_V_per_m2": 2.11, "asymmetry": 0.23, "isotope": "2H", "quadrupole_coupling_size_MHz": 0.146, "highest_NQR_line_MHz": 0.118}, "H3": {"Vzz_1e21_V_per_m2": 2.91, "asymmetry": 0.07, "isotope": "2H", "quadrupole_coupling_size_MHz": 0.201, "highest_NQR_line_MHz": 0.154}, "H4": {"Vzz_1e21_V_per_m2": 3.33, "asymmetry": 0.21, "isotope": "2H", "quadrupole_coupling_size_MHz": 0.23, "highest_NQR_line_MHz": 0.185}, "H5": {"Vzz_1e21_V_per_m2": 2.93, "asymmetry": 0.05, "isotope": "2H", "quadrupole_coupling_size_MHz": 0.203, "highest_NQR_line_MHz": 0.155}, "H6": {"Vzz_1e21_V_per_m2": 2.93, "asymmetry": 0.07, "isotope": "2H", "quadrupole_coupling_size_MHz": 0.203, "highest_NQR_line_MHz": 0.155}, "H7": {"Vzz_1e21_V_per_m2": 2.84, "asymmetry": 0.07, "isotope": "2H", "quadrupole_coupling_size_MHz": 0.196, "highest_NQR_line_MHz": 0.15}, "H8": {"Vzz_1e21_V_per_m2": 2.73, "asymmetry": 0.08, "isotope": "2H", "quadrupole_coupling_size_MHz": 0.189, "highest_NQR_line_MHz": 0.145}, "O": {"Vzz_1e21_V_per_m2": 14.6, "asymmetry": 0.52, "isotope": "17O", "quadrupole_coupling_size_MHz": 9.02, "highest_NQR_line_MHz": 2.58}, "N1": {"Vzz_1e21_V_per_m2": 8.22, "asymmetry": 0.58, "Vzz_axis": "at 54° to its shortest bond (to C)", "isotope": "14N", "quadrupole_coupling_size_MHz": 4.06, "highest_NQR_line_MHz": 3.64}, "N2": {"Vzz_1e21_V_per_m2": -9.11, "asymmetry": 0.66, "Vzz_axis": "at 86° to the line to its nearest atom, an H", "isotope": "14N", "quadrupole_coupling_size_MHz": 4.5, "highest_NQR_line_MHz": 4.12}, "N3": {"Vzz_1e21_V_per_m2": -7.71, "asymmetry": 0.27, "Vzz_axis": "towards a neighbouring C", "isotope": "14N", "quadrupole_coupling_size_MHz": 3.81, "highest_NQR_line_MHz": 3.12}, "N4": {"Vzz_1e21_V_per_m2": -8.21, "asymmetry": 0.22, "Vzz_axis": "towards a neighbouring C", "isotope": "14N", "quadrupole_coupling_size_MHz": 4.06, "highest_NQR_line_MHz": 3.27}}}, "ground_state": {"method": "r²SCAN+rVV10", "program": "dft", "energy_above_hull_meV_per_atom": 307, "magnetic_order": "none"}, "notes_on_the_results": {"notes": ["By Löwdin's projections, N1's p orbital along the axis of Vzz holds 1.01 electrons, and the two across it 1.42 each on average; N2's p orbital along the axis of Vzz holds 1.59 electrons, and the two across it 1.17 each on average; N4's p orbital along the axis of Vzz holds 1.49 electrons, and the two across it 1.09 each on average. These counts move charge from anions to cations, so they compare only between sites with like neighbours, and to about 0.03 electron. In our tests such counts followed large changes of a gradient, but not always those of about 10%.", "The remaining notes are on the crystal's structure and ground state.", "Its volume ends 7% smaller than in the measured structure from which it began. The calculation leaves out thermal and zero-point expansion.", "In r²SCAN+rVV10, a gap as narrow as this crystal's is often half the real one, or less."]}, "run_times": {"this_property": ["r²SCAN+rVV10 single point with electric field gradients (52 atoms, 80 k-points): 16 s on 16 vCPUs (AMD EPYC).", "r²SCAN+rVV10 single point (52 atoms, 80 k-points): 43 s on 16 vCPUs (Intel Xeon).", "Together these used 16 vCPU-minutes."]}}